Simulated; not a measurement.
{"material": "amorphous Zr₀.₇P₀.₃O₁.₈₄N₀.₂ on 4H-SiC", "family": "amorphous insulators on GaN and silicon carbide", "design": {"channel": "4H-SiC", "host": "Zr", "guest": "P", "share": 0.3, "nitrogen": 0.1}, "what": "one cell of amorphous Zr₀.₇P₀.₃O₁.₈₄N₀.₂", "formula": "Zr23N6O62P10", "method": "Quenched from the melt with the learned potential PET-MAD, which also gave the vibrations, and relaxed with its cell in r²SCAN (our DFT code). The gap with vibrations is from one snapshot, so its difference from the gap at rest is noisy. A gap is at Γ. It passes over one filled level for every 20 anions, and up to as many empty ones that are spread over fewer than ten atoms. The optical permittivity is from r²SCAN in VASP.", "check_against_measurements": {"summary": "Barriers for holes were compared with 18 photoemission values from three groups, mostly of simple oxides on GaN. A change of insulator within one group's values was 0.63 eV off, against 1.03 eV for predicting no change, but among the metal oxides alone it was hardly better than predicting no change. Barriers for electrons failed the same check (1.6 eV off, no better than no change), and oxynitrides, the interface's own dipole and the other properties are unchecked.", "properties": {"barrier for holes": {"bar": "missed, with an error in a change of 0.63 eV, where 0.5 was allowed and predicting no change gives 1.03", "least_change_taken_as_resolved": "0.65 eV"}}, "failed": {"barrier for electrons": "an error in a change of 1.63 eV, against a bar of 0.50 and 1.60 for predicting no change"}}, "known_limit": "Against 12 measured cases on GaN and SiC, ten of this method's conduction edges were within about 0.8 eV, as often high as low. MgO's was about 3 eV too low, and that of an oxide of Al and Ti 1.5 eV too high. So a change in the barrier for electrons between insulators was no better than predicting none.", "caveats": ["By our own rule, a cell is partly crystallised if its cations' strongest Bragg peak is over half a perfect crystal's. Glassy ones have 0.15 to 0.4 of it, and some lie between.", "The hybrid's gaps of these glasses can miss those of real films by about 2 eV either way. Silica's is 9.9 eV against a measured 8.9 (Afanas'ev and Stesmans, 2000), and MgO's barriers on GaN are 2.3 eV for holes and 0.1 for electrons, against a measured 1.2 and 2.8 (Supardan and colleagues, 2019)."], "quench_ps": 14.1, "partly_crystallised": false, "density_g_cm3": 3.824, "optical_permittivity_zz": 3.429, "gap_ev": {"r2scan": 4.125, "hse06": 5.125, "dielectric_dependent_pbe0": 6.275, "dielectric_dependent_pbe0_with_vibrations": 6.171}, "cations": {"P": {"anions_around": 4.0, "median_bond_angstrom": 1.537}, "Zr": {"anions_around": 5.957, "median_bond_angstrom": 2.11}}, "largest_force_left_ev_angstrom": 0.06, "structure_from_learned_potential": {"lattice_angstrom": [[11.444, 0.0, 0.0], [0.0, 11.444, 0.0], [0.0, 0.0, 11.444]], "sites_fractional": [["P", 0.8007, 0.249, 0.7439], ["Zr", 0.8355, 0.498, 0.5687], ["Zr", 0.4632, 0.4727, 0.8522], ["O", 0.5148, 0.0547, 0.7011], ["Zr", 0.1892, 0.3998, 0.9573], ["O", 0.7844, 0.1697, 0.64], ["O", 0.9277, 0.8734, 0.4957], ["Zr", 0.5546, 0.9394, 0.5682], ["O", 0.3653, 0.8211, 0.6176], ["O", 0.5236, 0.5175, 0.4578], ["O", 0.1899, 0.9844, 0.8168], ["Zr", 0.4517, 0.9067, 0.0017], ["O", 0.9869, 0.5532, 0.6102], ["O", 0.4455, 0.853, 0.1767], ["N", 0.0535, 0.4251, 0.8235], ["Zr", 0.3305, 0.5747, 0.1449], ["O", 0.3823, 0.8182, 0.8758], ["Zr", 0.5448, 0.1355, 0.8433], ["P", 0.9714, 0.3519, 0.3369], ["P", 0.6531, 0.6926, 0.7278], ["O", 0.4661, 0.2934, 0.8826], ["O", 0.6132, 0.4522, 0.9676], ["O", 0.0115, 0.2289, 0.3013], ["O", 0.7844, 0.6608, 0.0204], ["O", 0.7693, 0.8931, 0.3478], ["O", 0.5963, 0.7937, 0.0243], ["O", 0.4287, 0.3252, 0.4885], ["O", 0.7327, 0.9343, 0.5623], ["P", 0.5252, 0.4107, 0.5394], ["O", 0.8369, 0.0159, 0.8962], ["O", 0.0683, 0.6681, 0.3927], ["Zr", 0.3935, 0.239, 0.0587], ["P", 0.2975, 0.8891, 0.5239], ["O", 0.2364, 0.4867, 0.5806], ["O", 0.5002, 0.4349, 0.6673], ["N", 0.5797, 0.1038, 0.4612], ["P", 0.8176, 0.7203, 0.138], ["P", 0.964, 0.3528, 0.8977], ["O", 0.2473, 0.2359, 0.9253], ["Zr", 0.0759, 0.5774, 0.2409], ["O", 0.5735, 0.6217, 0.8094], ["N", 0.2143, 0.7039, 0.197], ["Zr", 0.4148, 0.1468, 0.4006], ["O", 0.6977, 0.2208, 0.2662], ["O", 0.9344, 0.6782, 0.1851], ["O", 0.0789, 0.4205, 0.388], ["O", 0.5843, 0.7784, 0.6539], ["Zr", 0.2566, 0.4032, 0.4361], ["Zr", 0.7256, 0.1957, 0.4588], ["O", 0.4343, 0.6005, 0.9924], ["O", 0.0177, 0.0813, 0.9915], ["N", 0.7024, 0.6998, 0.2205], ["O", 0.6483, 0.3553, 0.5216], ["O", 0.2405, 0.2258, 0.4037], ["Zr", 0.5993, 0.6114, 0.0588], ["O", 0.8763, 0.3418, 0.4339], ["O", 0.2782, 0.8228, 0.4094], ["Zr", 0.6481, 0.5515, 0.321], ["Zr", 0.1939, 0.0738, 0.963], ["O", 0.739, 0.7678, 0.8028], ["O", 0.1043, 0.9468, 0.2902], ["O", 0.2864, 0.4869, 0.8305], ["O", 0.6048, 0.9844, 0.9223], ["N", 0.9164, 0.2225, 0.8354], ["O", 0.1549, 0.5094, 0.0926], ["O", 0.8522, 0.0707, 0.4367], ["O", 0.171, 0.9014, 0.5717], ["Zr", 0.6136, 0.8626, 0.2604], ["O", 0.5978, 0.217, 0.0664], ["P", 0.8982, 0.1225, 0.9474], ["P", 0.8186, 0.943, 0.4606], ["O", 0.313, 0.0348, 0.3036], ["Zr", 0.737, 0.8688, 0.9428], ["N", 0.4684, 0.2023, 0.2345], ["Zr", 0.132, 0.5395, 0.7078], ["O", 0.2828, 0.4931, 0.2975], ["O", 0.6155, 0.0306, 0.184], ["O", 0.8231, 0.3729, 0.703], ["Zr", 0.2739, 0.8672, 0.2191], ["O", 0.2628, 0.9372, 0.0569], ["O", 0.6956, 0.2393, 0.8284], ["Zr", 0.1599, 0.1236, 0.2799], ["O", 0.9394, 0.4298, 0.2337], ["O", 0.6928, 0.4612, 0.1781], ["O", 0.151, 0.7021, 0.7635], ["O", 0.7834, 0.5665, 0.4195], ["O", 0.0323, 0.3127, 0.0055], ["O", 0.3668, 0.0033, 0.5173], ["O", 0.7275, 0.6087, 0.6549], ["P", 0.5968, 0.1638, 0.1969], ["O", 0.3506, 0.404, 0.0589], ["O", 0.2292, 0.1732, 0.1323], ["Zr", 0.7302, 0.3502, 0.0498], ["O", 0.8281, 0.1865, 0.0402], ["O", 0.4996, 0.5938, 0.2105], ["O", 0.5387, 0.8549, 0.4085], ["Zr", 0.2542, 0.8351, 0.7662], ["O", 0.8222, 0.8529, 0.1051], ["O", 0.4093, 0.0811, 0.9627], ["Zr", 0.078, 0.8297, 0.421], ["O", 0.8526, 0.4153, 0.94]]}, "structure_after_r2scan": {"lattice_angstrom": [[11.578, -0.01, 0.043], [-0.01, 11.466, -0.079], [0.043, -0.079, 11.397]], "sites_fractional": [["P", 0.7981, 0.252, 0.7442], ["Zr", 0.834, 0.4992, 0.5682], ["Zr", 0.4615, 0.4721, 0.8445], ["O", 0.5176, 0.0558, 0.7024], ["Zr", 0.1888, 0.3999, 0.952], ["O", 0.7767, 0.1703, 0.6424], ["O", 0.9292, 0.88, 0.4936], ["Zr", 0.5569, 0.9389, 0.5689], ["O", 0.3689, 0.8196, 0.6171], ["O", 0.523, 0.517, 0.4512], ["O", 0.1898, 0.9803, 0.8189], ["Zr", 0.4513, 0.9069, 0.9987], ["O", 0.982, 0.5614, 0.6101], ["O", 0.4494, 0.8533, 0.175], ["N", 0.0546, 0.4227, 0.8162], ["Zr", 0.3311, 0.5695, 0.1451], ["O", 0.3823, 0.8192, 0.8718], ["Zr", 0.5455, 0.1374, 0.8454], ["P", 0.9889, 0.3447, 0.373], ["P", 0.652, 0.6936, 0.7281], ["O", 0.4641, 0.2949, 0.8836], ["O", 0.6096, 0.4546, 0.9616], ["O", 0.0174, 0.226, 0.3155], ["O", 0.7784, 0.6601, 0.0139], ["O", 0.77, 0.8913, 0.3472], ["O", 0.5922, 0.7922, 0.0138], ["O", 0.4282, 0.3272, 0.488], ["O", 0.7333, 0.9327, 0.5622], ["P", 0.5247, 0.4131, 0.5345], ["O", 0.836, 0.0172, 0.8939], ["O", 0.067, 0.6757, 0.3847], ["Zr", 0.3911, 0.238, 0.0602], ["P", 0.3024, 0.8882, 0.5253], ["O", 0.2461, 0.5037, 0.5788], ["O", 0.5012, 0.4403, 0.6633], ["N", 0.5799, 0.1004, 0.461], ["P", 0.8111, 0.7189, 0.1324], ["P", 0.9651, 0.3548, 0.8939], ["O", 0.2465, 0.2329, 0.9266], ["Zr", 0.0797, 0.5914, 0.2264], ["O", 0.5744, 0.6252, 0.8128], ["N", 0.2248, 0.7045, 0.1941], ["Zr", 0.4154, 0.1453, 0.4015], ["O", 0.6924, 0.2215, 0.2679], ["O", 0.9275, 0.6777, 0.1761], ["O", 0.0822, 0.3756, 0.4642], ["O", 0.5838, 0.7787, 0.6552], ["Zr", 0.255, 0.4059, 0.4397], ["Zr", 0.7217, 0.1959, 0.4569], ["O", 0.4293, 0.5953, 0.99], ["O", 0.017, 0.0854, 0.9851], ["N", 0.6958, 0.6982, 0.2147], ["O", 0.6453, 0.3563, 0.5181], ["O", 0.2494, 0.2263, 0.3996], ["Zr", 0.5949, 0.6134, 0.0518], ["O", 0.8731, 0.3397, 0.4425], ["O", 0.2807, 0.8222, 0.4105], ["Zr", 0.65, 0.5477, 0.314], ["Zr", 0.1935, 0.0726, 0.9643], ["O", 0.7396, 0.7693, 0.7996], ["O", 0.1088, 0.9454, 0.2946], ["O", 0.288, 0.48, 0.826], ["O", 0.6041, 0.9867, 0.9222], ["N", 0.9142, 0.2238, 0.8316], ["O", 0.1544, 0.5244, 0.0745], ["O", 0.8475, 0.0721, 0.4359], ["O", 0.1778, 0.9011, 0.577], ["Zr", 0.6151, 0.8658, 0.2611], ["O", 0.5952, 0.2171, 0.0654], ["P", 0.898, 0.1243, 0.9435], ["P", 0.8182, 0.9442, 0.4599], ["O", 0.3148, 0.0323, 0.3067], ["Zr", 0.7343, 0.8716, 0.9404], ["N", 0.467, 0.1996, 0.234], ["Zr", 0.1283, 0.54, 0.7005], ["O", 0.2441, 0.4903, 0.2936], ["O", 0.616, 0.0316, 0.1815], ["O", 0.8201, 0.3748, 0.7021], ["Zr", 0.2801, 0.8678, 0.2197], ["O", 0.2656, 0.9367, 0.0582], ["O", 0.6953, 0.2461, 0.8335], ["Zr", 0.163, 0.1228, 0.284], ["O", 0.9884, 0.4403, 0.2805], ["O", 0.7032, 0.456, 0.1722], ["O", 0.1517, 0.6988, 0.7647], ["O", 0.7795, 0.5617, 0.4175], ["O", 0.0322, 0.3174, 0.0023], ["O", 0.3695, 0.0028, 0.5203], ["O", 0.7224, 0.6075, 0.653], ["P", 0.5951, 0.1641, 0.1958], ["O", 0.3391, 0.3986, 0.0681], ["O", 0.2302, 0.1673, 0.1339], ["Zr", 0.7249, 0.3498, 0.0352], ["O", 0.8283, 0.1896, 0.0371], ["O", 0.4988, 0.5814, 0.2062], ["O", 0.5395, 0.8533, 0.4086], ["Zr", 0.2534, 0.8325, 0.7647], ["O", 0.8134, 0.8522, 0.104], ["O", 0.4088, 0.0811, 0.9607], ["Zr", 0.081, 0.8339, 0.4264], ["O", 0.8551, 0.4181, 0.9375]]}, "run_times": ["r²SCAN and HSE06 on the channel's crystal in our DFT code (8 atoms): 8 s on 16 vCPUs (Intel Xeon).", "melt, quench and vibrations of the glass with PET-MAD, 6 runs (101 atoms): 895 to 1,616 s each on 4 vCPUs (AMD EPYC, Intel Xeon).", "r²SCAN relaxation of the glass in our DFT code, 6 runs (101 atoms): 253 to 1,035 s each on 16 vCPUs (Intel Xeon).", "levels of the glass in our DFT code, once with HSE06 and twice with dielectric-dependent PBE0, 6 runs (101 atoms): 325 to 473 s each on 16 vCPUs (Intel Xeon).", "melt and quench of the insulator on the channel with PET-MAD, 10 runs (280 atoms): 1,413 to 1,715 s each on 16 vCPUs (AMD EPYC).", "r²SCAN relaxation of the stack in our DFT code, 10 runs (376 atoms): 266 to 658 s each on 16 vCPUs (Intel Xeon)."]}